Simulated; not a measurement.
{"fragment": "AlH2Cp", "formula": "AlC5H7", "abbreviations": {"Cp": "cyclopentadienyl, C5H5"}, "face": "NiAl(100)", "about": "Part of a network of reactions for the thermal atomic layer deposition of NiAl on itself. The slab was cut from the crystal at rev-vdW-DF2's lattice (a = 2.881 Å), and is 8.6 Å thick, with its lowest 57% of atoms held and Al outermost. In rev-vdW-DF2 its surface energy is 26% above that of the lowest face that was tried, (110), at chemical potentials midway between those of the film's equilibria with its two neighbouring solids. In rev-vdW-DF2's tests of this slab with Cl, CO and an adatom, a finer k-mesh than the energies' moved an energy of adsorption by up to 0.02 eV (1.4%), a wider cell (where the site was the same) by 0.007 eV (0.4%), and more held layers by 0.03 eV (1.9%), where the percentages are of those energies' mean size.", "method": "Plane-wave PAW DFT. rev-vdW-DF2 made the structures and vibrations, from starts that learned potentials proposed, and r²SCAN+rVV10, optB88-vdW and RPBE are single points on those structures. optB88-vdW is close kin to rev-vdW-DF2, so their agreement shows little, and RPBE has no dispersion, so it binds large fragments too weakly. A star marks what is adsorbed. Each fragment is alone in its cell on a clean face, where a film that grows is crowded and rough. Energies are electronic, with no zero-point energy unless they say so. The slab is Al48Ni36, with its lowest 48 atoms held, in a cell of 1.00 nm² by 25 Å, with a dipole correction. Its k-mesh is 2×2 shifted for structures and 3×3 shifted for energies, which are extrapolated from a Gaussian smearing of 0.2 eV. Each energy had a search for lower electronic states. rev-vdW-DF2's also tested for a magnet, and the other methods have spin only where it found one. Free molecules and solids were relaxed in rev-vdW-DF2 too, in cells and meshes of their own, and each method has one cutoff for them and the slab. Atoms count as bonded within 1.22 times the sum of their covalent radii plus 0.1 Å, and hollows of different stacking aren't told apart. Wavenumbers are with the slab held still, so by the reduced mass the stretch of a bond to one of its atoms is too low, by up to about half where that atom is much the lighter.", "search": "The learned potential PET-MAD relaxed 112 starts, which were made by docking it at random sites. It then tried 96 changes to the lowest. Another learned potential relaxed 144 more starts. DFT relaxed 2 of the proposed structures.", "known_errors": ["Against 9 binding energies of H, O and small molecules on Ru, Rh and Ir, derived from measurements, the mean absolute error was 0.33 eV (29% of the mean size) in rev-vdW-DF2, 0.49 (43%) in r²SCAN+rVV10, 0.33 (29%) in optB88-vdW and 0.29 (25%) in RPBE. In rev-vdW-DF2, all of them were too strong. RPBE's error is mostly that of NH₃ and two alkanes, which it binds too weakly or not at all. In rev-vdW-DF2, 7 differences between them of over 0.2 eV (0.61 on average) were 25% off, and 100% had the right sign. So rev-vdW-DF2 missed our pass mark (0.2 eV and 25%, with differences under 50% off and 85% right in sign). Trends between faces are barely tested. No measured case had a halogen, a precursor or a large ligand, or was on Mo or a compound.", "In all 26 whole reactions that were checked against tabulated enthalpies (of metal halides, carbonyls and RuO₄), all four methods put the way from the gaseous precursor to the film too far uphill, by a mean 1.6 to 1.9 eV a molecule (47% to 57% of the mean size). Their spread doesn't show this error, and how it's shared among the steps is unknown.", "A random 75 early fragments were searched again, about three times as hard and from another seed. In rev-vdW-DF2 that found a state over 0.1 eV lower (3% of a mean formation energy) in 6 of them, by at most 0.8 eV. The larger ones among them had had about 50 to 65 starts on PET-MAD, where later ones have 112."], "first_starts_that_became_something_else_on_PET-MAD": {"AlH(Cp)* + H*": 7, "AlH(CpH)*": 2, "AlH2(cyclo[CCHCHCHCH])* + H*": 1, "AlH2* + (Cp)*": 1, "others": 1}, "adsorption_energy_eV": {"reaction": "AlH2Cp(g) → AlH2(Cp)*", "rev-vdW-DF2": -3.44, "r²SCAN+rVV10": -3.75, "optB88-vdW": -3.45, "RPBE": -2.09, "range": "1.66 eV, 52% of their mean size (0.31 eV without RPBE)", "signs": "agree"}, "formation_energy_eV": {"reaction": "Al(solid) + 5 CH4(g) → AlH2(Cp)* + 6.5 H2(g)", "rev-vdW-DF2": 3.15, "r²SCAN+rVV10": 3.66, "optB88-vdW": 2.96, "RPBE": 5.07, "range": "2.11 eV, 57% of their mean size (0.70 eV without RPBE)", "signs": "agree"}, "desorption": {"about": "Whole, by detailed balance with an ideal gas, assuming that every collision sticks with no barrier, on 15 sites a nm². It may react sooner. The adsorbate's atoms vibrate harmonically on a rigid slab, with imaginary modes and those under 50 cm⁻¹ raised to that, which understates the entropy of what is loosely bound.", "°C": [200, 300, 400], "rev-vdW-DF2_zero_point_change_on_adsorbing_eV": -0.01, "free_energy_of_adsorption_at_10_Pa_eV": {"rev-vdW-DF2": [-1.92, -1.6, -1.27], "r²SCAN+rVV10": [-2.24, -1.91, -1.59], "optB88-vdW": [-1.93, -1.61, -1.28], "RPBE": [-0.58, -0.25, 0.07]}, "log10_rate_constant_per_s": {"rev-vdW-DF2": [-16.6, -10.2, -5.7], "r²SCAN+rVV10": [-19.9, -12.9, -8.0], "optB88-vdW": [-16.7, -10.3, -5.8], "RPBE": [-2.2, 1.7, 4.4], "range": [17.7, 14.6, 12.4], "range_without_RPBE": [3.3, 2.7, 2.3]}}, "in_rev-vdW-DF2": {"bonded": "Al to 4 Al and 1 Ni; C to 1 Al (×4); H to 1 Al (×2)", "bonds_to_the_slab_Å": {"Al1–Al(s)": [2.63, 2.63, 2.85, 2.85], "Al1–Ni(s)": [2.66], "C2–Al(s)": [2.03], "C4–Al(s)": [2.03], "C6–Al(s)": [2.06], "C10–Al(s)": [2.06], "H12–Al(s)": [1.76], "H13–Al(s)": [1.76]}, "own_bonds_Å": {"C2–C4": 1.57, "C4–C6": 1.56, "Al1–C8": 1.95, "C6–C8": 1.54, "C2–C10": 1.56, "C8–C10": 1.54, "Al1–H12": 1.75, "Al1–H13": 1.75}, "bader_charge_e": -2.88, "bader_charges_e": {"Al1": 1.97, "C2": -0.61, "C4": -0.61, "C6": -0.61, "C8": -0.65, "C10": -0.61}, "work_function_eV": {"clean": 4.22, "with_it": 4.17}, "d_band_centre_of_the_bonded_atoms_when_clean_eV": -1.98, "largest_move_of_a_slab_atom_Å": 0.39, "wavenumbers_cm-1": "167 177 199 205 253 259 383 420 502 534 538 614 643 666 724 789 834 862 887 914 930 976 985 990 1024 1121 1128 1171 1179 1195 1207 1252 1267 1271 2900 2909 2921 2952 2956", "poses_and_their_eV_above_it_on_the_structures_mesh": [["Al to 4 Al and 1 Ni; C to 1 Al (×4); H to 1 Al (×2)", 0.0], ["Al to 2 Al; C to 1 Al (×4); H to 1 Al", 0.26]], "structure_Å": "Al1 0.00 0.00 1.67; C2 3.69 -1.52 1.89; H3 4.39 -1.53 2.74; C4 2.82 -2.82 1.89; H5 3.09 -3.46 2.74; C6 1.34 -2.34 1.99; H7 0.71 -3.05 2.55; C8 1.41 -0.94 2.65; H9 1.47 -0.98 3.75; C10 2.67 -0.34 1.99; H11 3.08 0.52 2.55; H12 -1.69 -0.44 1.76; H13 -0.24 1.73 1.76; Ni(s) 0.15 -0.10 -0.99; Al(s) 0.69 -2.24 0.05; Al(s) -0.18 2.05 0.03; Al(s) 2.34 0.22 0.05; Al(s) -1.96 -0.62 0.03; Al(s) 4.65 -1.38 0.10; Al(s) 3.06 -3.76 0.10"}, "notes_on_the_results": {"doubts": ["It has a ring that lies on the slab, and holds its Al by only one carbon, so it's well on the way to splitting."]}, "run_times": ["a search for a fragment's poses with the learned potential PET-MAD (97 atoms): 830 s on 16 vCPUs (AMD EPYC).", "relaxations with a learned potential, and not DFT (97 atoms): 19 s on one shared H100.", "rev-vdW-DF2 relaxation of a slab, 3 runs (84 to 97 atoms): 53 to 184 s each on 16 vCPUs (Intel Xeon).", "rev-vdW-DF2 single point on a slab, with a search for lower electronic states, 3 runs (84 to 97 atoms): 25 to 937 s each on 16 vCPUs (AMD EPYC, Intel Xeon).", "r²SCAN+rVV10 single point on a slab, with a search for lower electronic states, 2 runs (84 to 97 atoms): 172 to 214 s each on 16 vCPUs (Intel Xeon).", "optB88-vdW single point on a slab, with a search for lower electronic states, 2 runs (84 to 97 atoms): 37 to 55 s each on 16 vCPUs (AMD EPYC, Intel Xeon).", "RPBE single point on a slab, with a search for lower electronic states, 2 runs (84 to 97 atoms): 37 to 58 s each on 16 vCPUs (AMD EPYC, Intel Xeon).", "rev-vdW-DF2 force constants of an adsorbate by finite differences in the DFT code, 3 runs (97 atoms): 242 to 641 s each on 16 vCPUs (AMD EPYC, Intel Xeon)."]}